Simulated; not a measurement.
{"formula": "WSeS", "space_group": "P-3m1", "property": "vacancy", "of": {"defect": "S vacancy", "site": ["S", "2d", "1/3", "2/3", 0.8191], "charge": 0}, "method": {"name": "r²SCAN+rVV10 supercell, relaxed in a fixed cell", "program": "dft", "known_error": "In 25 pure metals the vacancy's energy was 0.3 eV from the measured one on average and up to 1.1 eV off, and five vacancies other than O's in compounds with a gap were 0.2 to 1.1 eV too low; no alloy or metallic compound was checked, and of magnetic compounds only two oxides, whose O vacancies were 0.3 and 0.9 eV too high."}, "notes": ["It is in a supercell of 108 atoms that repeats every 9.7 Å.", "In the compound the chemical potential of S is at most its element's, and wherever it is lower, the vacancy costs less by as much.", "Only the neutral defect was calculated, though in a crystal with a gap a charged one may cost less.", "An element's sites are numbered in the order in which the structure lists them.", "The values leave out spin–orbit coupling.", "The remaining notes are on the crystal's structure and ground state.", "With spin–orbit coupling a gap in r²SCAN+rVV10 is usually too narrow, so it needn't be nearer the real one than the gap without."], "caution": "The crystal's structure or ground state is in some doubt; see the notes after the results.", "structure": {"cell": {"a": 3.232, "c": 25.659}, "sites": [["W", "2d", "1/3", "2/3", 0.1207], ["W", "2d", "1/3", "2/3", 0.6293], ["Se", "2d", "1/3", "2/3", 0.3048], ["Se", "2d", "1/3", "2/3", 0.4365], ["S", "2d", "1/3", "2/3", 0.8191], ["S", "2d", "1/3", "2/3", 0.9393]], "relaxed_in": "r²SCAN+rVV10", "starting_structure": "a calculated one from the Alexandria database"}, "values": {"formation_energy_with_its_atom_put_in_its_element_eV": 3.59, "the_same_with_no_atom_moved_eV": 3.75, "element_as": "orthorhombic S₈ (space group Fddd)", "change_of_net_moment_muB": 0.0}, "ground_state": {"method": "r²SCAN+rVV10", "program": "dft", "energy_above_hull_meV_per_atom": 13, "magnetic_order": "none"}, "notes_on_the_results": {"notes": ["Of the sites that DFT relaxed, the cheapest is S1.", "Relaxing moves the nearest atoms: 3 W by 0.04 Å inwards.", "The crystal's gap in r²SCAN+rVV10 is 0.85 eV, and the vacancy leaves 2.0 empty states in it, about 0.6 eV above the valence band. Further empty levels lie down to about 0.1 eV under the conduction band, and its filled levels lie in the valence band or near it, so any electrons that it frees lie that low, which doesn't rule out a deep donor.", "A learned potential (PET-OMat) gave DFT its first guesses, and found no other low minimum by pushing the atoms around this vacancy. Also relaxed: S2, at the same energy (its largest move is S's 0.06 Å).", "The remaining notes are on the crystal's structure and ground state.", "At its size, the gap in r²SCAN+rVV10 is typically 20 to 40% too narrow, by our tests, and can be under half the real one."]}, "run_times": {"this_property": ["The learned potential PET-OMat, relaxations of a supercell with a vacancy (107 atoms, 2 defect positions): 61 s on 16 vCPUs (AMD EPYC).", "r²SCAN+rVV10 relaxation in a fixed cell, 3 runs (9 k-points): from 40 s (108 atoms, 4 steps) to 85 s (107 atoms, 6 steps) on 16 vCPUs (AMD EPYC), summing to 3.3 min.", "r²SCAN+rVV10 single point, 9 runs: from 25 s (12 atoms, 324 k-points) to 1.9 min (107 atoms, 36 k-points) on 16 vCPUs (AMD EPYC), summing to 12 min.", "r²SCAN+rVV10 single point (12 atoms, 81 k-points): 7 s on 4 vCPUs (AMD EPYC).", "Together these used 4.3 vCPU-hours.", "Its runs, timed or not, include those on the perfect crystal, but not any shared ones behind its element's energy."]}}